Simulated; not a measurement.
{"formula": "La2Zn3Al", "space_group": "Imm2", "property": "orbital make-up of the electronic states", "method": {"name": "r²SCAN, with Löwdin's projections of the states", "program": "our DFT code", "known_error": "In our tests on 61 crystals, our DFT code and VASP agreed within 0.05 eV on a centre and 1 point on a share nine times in ten, but another choice of orbitals often changes a share by 10 to 60% of itself, and typically moves a centre by 0.1 eV, or by 0.3 for an early metal's d and 0.7 for a metal's p."}, "notes": ["Our DFT code projects the states on free atoms' orbitals, made orthogonal by Löwdin's method, and our own script averages over energy, so counts and shares are approximate.", "A shell's centre is the mean energy of the middle 80% of its filled states, over all its element's atoms, and its marks are the means around their 10% and 90% points. Its count includes its share of the bonds, so a formally empty shell has one too.", "In our tests against measurement (in arXiv:1505.05245 and arXiv:2007.11150), r²SCAN put the d states of Zn and Cd 1.6 to 3.2 eV too high.", "Energies are from the Fermi level, and states are counted down to −12 eV, or −17 for La 5d, Zn 3d and Al 3p. A shell may have gaps between its marks, so its centre is a mean and needn't be a level. Weight in a distant band can pull a mark far out, and the centre too.", "Densities of states are of both spins, and are converged to about 5%, except beside narrow peaks and in dips. Those at the Fermi level are averaged over about 0.1 eV, so beside a steep edge they take in its tail.", "The rest of the states lies in shells that aren't named, such as most elements' outer s, or in no orbital, as between the atoms. Most metals' empty p shells aren't projected on, so their neighbours' counts and shares take in part of that weight.", "The d shell of La is wide enough to take in part of the neighbours' states, so its weight in the filled states and at the Fermi level can be too high.", "The f shell of La is empty in the free atom, so its count is mixed in from other states, and its weight in the filled states and at the Fermi level depends much on the projection."], "caution": "The crystal's structure or ground state is in some doubt; see the notes after the results.", "values": {"filled_shells": {"La 5d": {"electrons_per_atom": 2.5, "centre_eV": -1.55, "lower_mark_eV": -5.2, "upper_mark_eV": -0.1}, "La 4f": {"electrons_per_atom": 0.1, "centre_eV": -1.16, "lower_mark_eV": -4.5, "upper_mark_eV": -0.1}, "Zn 3d": {"electrons_per_atom": 9.9, "centre_eV": -7.2, "lower_mark_eV": -7.5, "upper_mark_eV": -6.8}, "Al 3p": {"electrons_per_atom": 2.7, "centre_eV": -1.62, "lower_mark_eV": -4.9, "upper_mark_eV": -0.3}}, "states_at_the_fermi_level_per_eV_per_atom": 0.82, "mean_states_per_eV_per_atom_in_ranges_from_the_fermi_level": {"−1.5 to 0 eV": 0.74, "−0.3 to 0 eV": 1.02, "0 to 0.3 eV": 0.77, "0 to 1.5 eV": 0.57}, "shares_at_the_fermi_level_percent": {"La 5d": 59, "Al 3p": 14, "La 4f": 4, "Zn 3d": 1, "the rest": 22}, "states_at_the_fermi_level_per_eV_per_atom_of_its_element": {"La 5d": 1.45, "La 4f": 0.1, "Zn 3d": 0.015, "Al 3p": 0.68}}, "structure": {"cell": {"a": 4.333, "b": 4.353, "c": 15.392}, "sites": [["La", "2a", 0, 0, 0], ["La", "2b", 0, 0.5, 0.2509], ["Zn", "2a", 0, 0, 0.4179], ["Zn", "2a", 0, 0, 0.5836], ["Zn", "2b", 0, 0.5, 0.8341], ["Al", "2b", 0, 0.5, 0.6663]], "relaxed_in": "r²SCAN", "starting_structure": "a calculated one from the Alexandria database"}, "ground_state": {"method": "r²SCAN", "program": "our DFT code", "energy_above_hull_meV_per_atom": 57, "magnetic_order": "ferromagnetic", "kind_of_order_is_decided_in_this_method": false}, "notes_on_the_results": {"notes": ["Within 1.5 eV of the Fermi level the density of states, per eV and atom and averaged over about 0.1 eV, is highest (1.07) at −0.20 eV. It stays above half of that from −1.18 to +0.78 eV. Within 1.5 eV of the Fermi level it is lowest (0.20) at +1.30 eV.", "The remaining notes are on the crystal's structure and ground state.", "Another structure of this formula, one from our own calculations in space group Cm, lies 54 meV per atom below the crystal.", "The magnetic order is undecided, since a rougher run with opposed spins, which are slight within the atomic spheres, ended near or below parallel spins and wasn't followed up. DFT often gives a metal weak moments that the real one lacks, so this one's may not be real."]}, "run_times": {"this_property": ["Our DFT code, r²SCAN single point with density of states (6 atoms, 9×9×9 k-mesh, 16×16×16 k-mesh for the density of states, spin-polarised): 2.6 min on 16 vCPUs (Intel Xeon)."]}}